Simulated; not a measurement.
{"material": "amorphous Hf₅₁Al₄₉ oxynitride with 34% N", "nominal_atomic_percent": {"Al": 19.6, "Hf": 20.4, "N": 20.4, "O": 39.6}, "how_its_cells_were_made": "The learned potential PET-MAD-S 1.6 cooled 6 melts of about 100 atoms (starting temperature 4100 to 4500 K) at 91 to 300 K/ps, with its pressure corrected to DFT's, to 45% of their starting temperature, and then to 300 K in a few ps. VASP, in r²SCAN+rVV10 without spin, then relaxed each glass's atoms and volume at 0 K. Springs kept the hot anions from pairing. So fast a quench leaves more disorder than a real glass has, and the composition may really crystallise or unmix.", "cells": 6, "density": {"method": "The volume that VASP's r²SCAN+rVV10 gave after the learned potential's quench.", "known_error": "It was 4% from the measured density (root mean square) in 45 oxide glasses and dense films.", "g_per_cm3": 7.1}, "thermal_conductivity": {"method": "Calculated by the harmonic theory of Allen and Feldman, in r²SCAN+rVV10 without spin, by our plane-wave PAW DFT code. That relaxed each cell's atoms again at its volume, to 0.003 eV/Å, and found its force constants by perturbation theory, at 500 eV and Γ. They were interpolated to 4×4×4 wavevectors, with the long-ranged forces of the Born charges. A mode's diffusivity sums its couplings to the others by the heat flux, and we gave that sum's delta function a Gaussian's standard deviation of 1.3 to 1.4 meV, which is four spacings of the lower half of the modes. The modes have Bose–Einstein statistics, and the structure is frozen at every temperature. Anharmonicity, the long free paths of sound waves, any electrons' heat and a film's interfaces are left out.", "known_error": "It usually reads low, and it failed its check on films. For about 55 bulk oxide glasses at room temperature, it gave a median 0.8 of the measured value, and 0.65 to 1.1 for eight in ten. About a quarter of those were measured as diffusivities, which we multiplied by our own heat capacities. For 19 oxide and nitride films the median was 0.8 too, but that range was 0.5 to 1.6, and it predicted the changes between one laboratory's films no better than assuming none. In–Zn and In–Ga–Zn oxides read 0.45 to 0.75, and no oxide of Hf or Zr could be checked. Other temperatures are nearly unchecked, and the cold values can be much lower still, as Si₃N₄'s was at 100 K.", "numerical_tests": "In tests on three to fourteen oxide cells each, other k-points, a higher cutoff or HSE06 moved the value at 300 K by under 2%. Twice the atoms moved Al₂O₃'s by 2%, and SiO₂'s by −1 ± 8%. VASP's force constants, with our own sum, agreed within 3% in two cells.", "at_300_k_w_per_m_k": 0.819, "its_standard_error_over_the_cells": 0.01, "by_cell_at_300_k_w_per_m_k": {"1": 0.861, "2": 0.76, "3": 0.813, "4": 0.827, "5": 0.817, "6": 0.835}, "thermal_diffusivity_at_300_k_mm2_per_s": 0.334, "by_temperature_w_per_m_k": {"100 K": 0.349, "150 K": 0.508, "200 K": 0.64, "250 K": 0.742, "300 K": 0.819, "400 K": 0.919, "500 K": 0.977, "600 K": 1.01}}, "minimum_thermal_conductivity": {"method": "Cahill and Pohl's formula, for comparison, with the speeds of sound from Voigt's averages of VASP's r²SCAN+rVV10 elastic constants. For those a learned potential proposed how the ions follow a strain.", "known_error": "For about 75 oxides and nitrides, the value at 300 K was a median 1.0 times the measured one, and 0.7 to 1.6 for eight in ten. Such cells' Young's moduli average about a fifth under the measured ones, so the speeds are probably a tenth low.", "longitudinal_and_transverse_speeds_km_per_s": [5.6, 3.0], "at_300_k_w_per_m_k": 1.1, "at_high_temperature_w_per_m_k": 1.2}, "thermodynamics": {"method": "Our harmonic sums over the same r²SCAN+rVV10 modes of our DFT code, at constant volume.", "known_error": "They weren't checked against measurements. They leave out anharmonicity, expansion, the glass transition and the configurational entropy.", "heat_capacity_j_per_g_k": {"100 K": 0.127, "150 K": 0.199, "200 K": 0.259, "250 K": 0.308, "300 K": 0.345, "400 K": 0.395, "500 K": 0.424, "600 K": 0.442}, "vibrational_entropy_at_300_k_j_per_k_and_mole_of_atoms": 17.2, "zero_point_energy_mev_per_atom": 78.5}, "vibrations": {"method": "Our sums over the same harmonic r²SCAN+rVV10 modes and Allen–Feldman diffusivities of our DFT code, with the cells pooled. A participation ratio is 1 where all atoms share a mode's energy equally.", "known_error": "They weren't checked against measurements. In four cells of various glasses, VASP's wavenumbers agreed within about 5 cm⁻¹ (root mean square). So small a cell describes the lowest band poorly, and overstates a localised mode's participation ratio.", "columns": ["per cent of the modes", "their mean diffusivity in mm²/s", "per cent of the conductivity at 300 K", "their mean participation ratio at Γ", "per cent of the infrared intensity at Γ, by the Born charges of every cell"], "by_wavenumber_per_cm": {"0 to 100": [7.3, 0.571, 17.5, 0.17, 0.7], "100 to 200": [15.5, 0.33, 20.9, 0.24, 3.9], "200 to 300": [13.2, 0.295, 14.7, 0.37, 8.4], "300 to 400": [13.3, 0.323, 14.5, 0.38, 14.7], "400 to 500": [12.7, 0.327, 12.2, 0.37, 20.1], "500 to 600": [12.5, 0.306, 9.5, 0.33, 20.7], "600 to 700": [10.2, 0.274, 5.7, 0.29, 15.4], "700 to 800": [8.2, 0.263, 3.4, 0.24, 9.9], "800 to 900": [5.8, 0.212, 1.6, 0.16, 4.8], "900 to 1000": [1.2, 0.088, 0.1, 0.05, 1.3], "1000 to 1100": [0.1, 0.007, 0.0, 0.02, 0.1]}}, "dielectric_response": {"method": "Perturbation theory in r²SCAN+rVV10 by our DFT code, on a shifted 2×2×2 mesh, with the ions' part from the harmonic modes at Γ. One soft mode can dominate that part in a cell, so these are medians over every cell.", "known_error": "These weren't themselves checked against measurements. In 356 oxide cells both constants were a median 2% above those of a method in VASP, whose static constant erred by about 25% against measured oxides. That one was 1.6 to 1.8 times too high for five of nine films with much La or Zr, and only 0.4 to 0.6 of the four highest measured constants, those of Nb₂O₅, SrTa₂O₆, LaLuO₃ and a bismuth borate.", "electronic_dielectric_constant": 4.51, "static_dielectric_constant": 17.6, "mean_born_charges_e": {"Al": 2.9, "Hf": 4.6, "N": -2.83, "O": -2.34}}, "notes_on_the_results": {"remarks": ["1 of the 6 melts showed Bragg peaks at first, and ended amorphous only when cooled again, faster."]}, "run_times": ["r²SCAN+rVV10 relaxation, perturbation theory with a field and Allen–Feldman sums in our DFT code, 6 runs (100 atoms): 614 to 675 s each on 16 vCPUs (AMD EPYC)."]}